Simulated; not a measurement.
{"formula": "Mg2Pd3Sn2", "space_group": "R3m", "property": "orbital make-up of the electronic states", "method": {"name": "r²SCAN, with Löwdin's projections of the states", "program": "our DFT code", "known_error": "In our tests on 61 crystals, our DFT code and VASP agreed within 0.05 eV on a centre and 1 point on a share nine times in ten, but another choice of orbitals often changes a share by 10 to 60% of itself, and typically moves a centre by 0.1 eV, or by 0.3 for an early metal's d and 0.7 for a metal's p."}, "notes": ["Our DFT code projects the states on free atoms' orbitals, made orthogonal by Löwdin's method, and our own script averages over energy, so counts and shares are approximate.", "A shell's centre is the mean energy of the middle 80% of its filled states, over all its element's atoms, and its marks are the means around their 10% and 90% points. Its count includes its share of the bonds, so a formally empty shell has one too.", "Energies are from the Fermi level, and states are counted down to −12 eV, or −17 for Sn 5s and Sn 5p. A shell may have gaps between its marks, so its centre is a mean and needn't be a level. Weight in a distant band can pull a mark far out, and the centre too.", "Densities of states are of both spins, and are converged to about 5%, except beside narrow peaks and in dips. Those at the Fermi level are averaged over about 0.1 eV, so beside a steep edge they take in its tail.", "The rest of the states lies in shells that aren't named, such as most elements' outer s, or in no orbital, as between the atoms. Most metals' empty p shells aren't projected on, so their neighbours' counts and shares take in part of that weight.", "These states are calculated without spin–orbit coupling, which would split Sn 5p."], "values": {"filled_shells": {"Pd 4d": {"electrons_per_atom": 9.5, "centre_eV": -3.58, "lower_mark_eV": -5.0, "upper_mark_eV": -2.2}, "Sn 5s": {"electrons_per_atom": 1.5, "centre_eV": -7.94, "lower_mark_eV": -9.5, "upper_mark_eV": -2.3}, "Sn 5p": {"electrons_per_atom": 3.2, "centre_eV": -3.32, "lower_mark_eV": -5.7, "upper_mark_eV": -0.6}}, "states_at_the_fermi_level_per_eV_per_atom": 0.37, "mean_states_per_eV_per_atom_in_ranges_from_the_fermi_level": {"−1.5 to 0 eV": 0.35, "−0.3 to 0 eV": 0.37, "0 to 0.3 eV": 0.38, "0 to 1.5 eV": 0.31}, "shares_at_the_fermi_level_percent": {"Sn 5p": 47, "Pd 4d": 28, "Sn 5s": 6, "the rest": 18}, "states_at_the_fermi_level_per_eV_per_atom_of_its_element": {"Pd 4d": 0.25, "Sn 5s": 0.083, "Sn 5p": 0.62}}, "structure": {"cell": {"a": 4.522, "c": 21.829}, "sites": [["Mg", "3a", 0, 0, 0], ["Mg", "3a", 0, 0, 0.4902], ["Pd", "3a", 0, 0, 0.1234], ["Pd", "3a", 0, 0, 0.6184], ["Pd", "3a", 0, 0, 0.8713], ["Sn", "3a", 0, 0, 0.2494], ["Sn", "3a", 0, 0, 0.7434]], "relaxed_in": "r²SCAN", "starting_structure": "a calculated one from the Open Quantum Materials Database"}, "ground_state": {"method": "r²SCAN", "program": "our DFT code", "energy_above_hull_meV_per_atom": 0, "magnetic_order": "none"}, "notes_on_the_results": {"notes": ["Within 1.5 eV of the Fermi level the density of states, per eV and atom and averaged over about 0.1 eV, is highest (0.55) at the lower end of that range. Within 1.5 eV of the Fermi level it is lowest (0.18) at the upper end of that range."]}, "run_times": {"this_property": ["Our DFT code, r²SCAN single point with density of states (7 atoms, 9×9×9 k-mesh, 17×17×17 k-mesh for the density of states): 33 s on 16 vCPUs (Intel Xeon)."]}}